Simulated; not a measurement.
{"molecule": "SnH2(OMe)", "what": "The cross section and rate for the ionisation of dihydrido(methoxo)tin by electrons, with its polarisability, in the gas", "formula": "CH5OSn", "ligands": {"OMe": "methoxo"}, "about": "Each species is calculated as one molecule in vacuum, in its lowest form found. Molecules are chosen to fill series, and some have never been made.", "series": ["The ions of MH2(OMe), in the gas", "The ions of Sn(OMe)X2, in the gas", "The ions of SnH2X, in the gas", "The ions of SnHₙ(OMe), in the gas", "The ions of SnH₃₋ₙ(OMe)ₙ, in the gas", "The ions of SnH2(OMe)ₙ, in the gas"], "method": {"structure": "The lowest form found of the neutral, a doublet, from starts that the learned potential OrbMol-v2 proposed. It was relaxed in ωB97X-D3(BJ), in PySCF.", "cross_section": "The binary-encounter-Bethe (BEB) model of Kim and Rudd (Phys. Rev. A 50, 3954), a formula with no fitted constant, on the binding and kinetic energies of Hartree–Fock orbitals from PySCF 2.15.1. Those are in def2-TZVP. The level with the largest share (94%) of the orbital that ωB97X-D3(BJ)'s ion lacks is moved to ωB97M-V's vertical ionisation energy, as is any that lies above that, and the others keep Hartree–Fock's energies, which are often too deep. The rates depend strongly on those levels, so they're rougher than the peak. It's the total over all the ions that a collision gives, but leaves out excitation followed by autoionisation. Orbitals of like energies are listed together. Atoms beyond Ne have that basis uncontracted, and SBKJC core potentials, after Huo and Kim (Chem. Phys. Lett. 319, 576). Ionisation from those cores is left out.", "on_G₀W₀'s_levels": "The same sum, on ωB97X-D3(BJ)'s orbitals in that basis, with their binding energies from PySCF's G₀W₀ (density-fitted, by analytic continuation), and with no level moved. Each estimates a band of the photoelectron spectrum, without spin–orbit coupling, though beyond about 20 eV a real band often breaks up into satellites. Levels that DFT puts deeper than 40 eV only keep DFT's energies, and are marked so. A level's make-up is Löwdin's, in the free atoms' orbitals. Each spin has levels of its own, which only roughly stand for the ion's multiplets.", "dipole_and_polarisability": "ωB97M-V without its VV10 term, in PySCF, with all electrons in x2c-TZVPPall and diffuse functions. The polarisability is the electronic part alone, from the dipole in small static fields."}, "checks_against_measurements": ["On 13 measured peak cross sections of main-group molecules (etchants, CO2 and halides of Si, Ga, Ge and Sn), BEB on Hartree–Fock's levels is off by a mean of 1.54 Å² (20.6%), and it misses the limits that were set beforehand (20% in values, 50% in their differences, and 85% of those with the right sign). Its mean signed error is -9.8%, and its largest is 3.71 Å². Its differences between related molecules are 38% off, and 10 of the 11 that are clearly not zero have the right sign. On those 13, BEB on G₀W₀'s levels is off by 22.7%, and misses the limits too. On 7 more (alcohols, oxides of nitrogen and C2H2), which are too few to judge, the two are off by 12.5% and 20.6%, or 16.1% and 19.5% with a rough value for SiMe4.", "The rates, and the cross sections away from the peak, aren't checked.", "On 240 measured photoelectron bands up to 20 eV, of 50 small closed-shell molecules with no metal (matched in order), G₀W₀ is off by a mean of 0.24 eV (1.6%) and at most 1.0 eV, which passes the limit of 3% that was set beforehand. On 58 measured first bands of closed shells, many with heavy atoms, G₀W₀ is off by a mean of 0.15 eV (1.3%) and at most 0.5 eV, which passes the limit of 3% that was set beforehand. Radicals' aren't checked.", "On 16 measured polarisabilities (of hydrides, halides, three metallocenes and OsO4), ωB97M-V is off by a mean of 0.31 Å³ (3.6%), which passes the limit of 6% that was set beforehand, as do its trends. It had no case like this one, so this counts as unchecked."], "vertical_ionisation_energy_eV": {"ωB97M-V": 8.23, "PBE0-D3(BJ)": 8.18, "r²SCAN-D4": 8.17, "B2GP-PLYP-D3(BJ)": 8.15, "CCSD(T)": 8.14}, "Hartree–Fock_orbitals_[binding_eV,kinetic_eV,electrons]": [[9.0, 16.9, 1, "moved to the ionisation energy"], [11.5, 50.0, 1], [11.6, 37.7, 1], [11.8, 49.3, 1], [12.1, 23.7, 1], [12.2, 44.1, 1], [12.7, 15.9, 1], [14.8, 31.5, 1], [15.3, 39.5, 1], [16.2, 33.0, 2], [16.5, 33.3, 2], [18.0, 26.9, 1], [18.7, 22.2, 1], [24.5, 41.2, 2], [35.4, 68.8, 2], [306.5, 436.0, 2], [558.6, 794.5, 2]], "BEB_cross_section_Å²": {"10 eV": 0.271, "12 eV": 0.594, "15 eV": 1.63, "20 eV": 3.61, "30 eV": 6.46, "50 eV": 8.6, "70 eV": 8.97, "100 eV": 8.62, "200 eV": 6.74, "500 eV": 3.91, "1000 eV": 2.36}, "its_peak": {"eV": 70, "Å²": 8.97}, "BEB_rate_coefficient_for_Maxwellian_electrons_m³_per_s": {"kT = 2 eV": {"value": 3.6e-16, "with_the_methods'_highest_and_lowest_ionisation_energies": [3.6e-16, 3.8e-16]}, "kT = 3 eV": {"value": 2.4e-15, "with_the_methods'_highest_and_lowest_ionisation_energies": [2.4e-15, 2.5e-15]}, "kT = 5 eV": {"value": 1.4e-14, "with_the_methods'_highest_and_lowest_ionisation_energies": [1.4e-14, 1.4e-14]}, "kT = 10 eV": {"value": 6.6e-14, "with_the_methods'_highest_and_lowest_ionisation_energies": [6.6e-14, 6.7e-14]}}, "on_G₀W₀'s_levels": {"G₀W₀_levels_[binding_eV,kinetic_eV,electrons,make-up]": [[8.4, 20.9, 1, "51% Sn 5p"], [10.3, 52.1, 1, "71% O 2p"], [10.7, 50.1, 2, "65% O 2p, 20% H 1s"], [11.1, 45.5, 1, "54% O 2p, 22% H 1s"], [11.7, 15.6, 1, "59% H 1s, 32% Sn 5p"], [12.2, 15.3, 1, "62% H 1s, 31% Sn 5p"], [14.0, 38.3, 1, "36% O 2p, 23% H 1s"], [14.3, 42.8, 1, "44% O 2p"], [15.2, 31.0, 4, "46% C 2p, 26% H 1s"], [16.8, 23.8, 1, "34% Sn 5s, 25% H 1s"], [17.1, 20.8, 1, "41% Sn 5s, 26% H 1s"], [21.9, 42.6, 2, "36% C 2s, 32% H 1s"], [30.1, 68.8, 2, "65% O 2s"], [280.5, 435.6, 2, "99% C 1s", "DFT's"], [522.4, 793.9, 2, "100% O 1s", "DFT's"]], "BEB_cross_section_Å²": {"10 eV": 0.203, "12 eV": 0.7, "15 eV": 1.91, "20 eV": 4.24, "30 eV": 7.34, "50 eV": 9.59, "70 eV": 9.93, "100 eV": 9.5, "200 eV": 7.38, "500 eV": 4.26, "1000 eV": 2.57}, "its_peak": {"eV": 68, "Å²": 9.93}, "BEB_rate_coefficient_for_Maxwellian_electrons_m³_per_s": {"kT = 2 eV": 3.8e-16, "kT = 3 eV": 2.7e-15, "kT = 5 eV": 1.6e-14, "kT = 10 eV": 7.6e-14}, "agreement": "Its first level, at 8.43 eV, is 2% above ωB97M-V's vertical ionisation energy. Its peak is 11% above that on Hartree–Fock's levels, and its rate at kT = 3 eV is 12% above theirs."}, "in_ωB97M-V": {"dipole_moment_D": 1.42, "mean_polarisability_Å³": 9.31}, "atoms_in_ωB97X-D3(BJ)_Å": "Sn 0.000 0.000 0.000; H -0.104 1.724 -0.015; H 1.624 -0.555 0.014; C -1.811 0.071 2.318; O -0.652 -0.531 1.780; H -1.826 -0.115 3.396; H -2.725 -0.355 1.886; H -1.829 1.159 2.160", "run_times": ["ωB97X-D3(BJ) relaxations of a neutral species, with its vibrations, and its single points in four functionals and with spin–orbit coupling, and its ions at that structure, its Hartree–Fock orbitals and its dipole in small fields, in PySCF (8 atoms): 386 s on 4 vCPUs (AMD EPYC).", "ωB97X-D3(BJ) single points of a neutral and its cation, with the neutral's Hartree–Fock orbitals and G0W0 levels, in PySCF (8 atoms): 43 s on 4 vCPUs (Intel Xeon)."]}